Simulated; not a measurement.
{"series": "A free film of polar orthorhombic (Pca2₁) ZrO2 with (101) faces, 8 layers of cations thick, in a 1×2 cell, at its crystal's own lattice", "what_changes": "what cancels the polarisation's bound charge", "about": "These values are gathered from the members' own records, and the series may have further members that aren't given here. A pair of members is compared in the methods that have both. The methods disagree on it if two put it in opposite orders, each by more than any stated margin, and it's otherwise too close to tell if one is within that margin. Signs are counted likewise. A percentage is null where the mean size is within the margin. Agreement between methods doesn't show that they're right.", "quantities": [{"quantity": "the film's energy over the compound's usual crystal, against free HF and H2O at 0 K, in meV per cation", "methods_and_checks": ["Single points, in VASP unless another code is named, on r²SCAN+rVV10 structures that the learned potential PET-MAD searched, at 0 K with static nuclei. One-shot HSE06 is HSE06's energy and levels on r²SCAN+rVV10's orbitals, without self-consistency. It hasn't been checked against measurements. A search with twice the effort, from another seed, found a lower form, by over 0.02 J/m², in 3 of 34 films with an ending or moved ions that keep their phase. The largest gain was 0.09 J/m², or 8% of their mean surface energy. The records give the forms so found, but a film with no such start may have missed as much."], "members": [{"member": "1 × (F⁻ added on the polarisation's positive face and O replaced by F on its negative one)", "note": "Its faces have over 11 μC/cm² of uncancelled charge. The bare film that its change counts from is only metastable, 0.24 J/m² over one that has left the phase, in r²SCAN+rVV10.", "r²SCAN+rVV10": 501.1, "r²SCAN": 445.9, "PBEsol": 421.0, "LDA": 468.8, "one-shot HSE06": 422.0}, {"member": "3 × (F⁻ added on the polarisation's positive face and O replaced by F on its negative one)", "note": "Its faces have over 11 μC/cm² of uncancelled charge. The bare film that its change counts from is only metastable, 0.24 J/m² over one that has left the phase, in r²SCAN+rVV10.", "r²SCAN+rVV10": 318.4, "r²SCAN": 273.2, "PBEsol": 268.7, "LDA": 306.7, "one-shot HSE06": 274.7}], "agreement": {"margin": 3.0, "all methods": {"on_each_member's_sign": {"agree": 2, "disagree": 0}, "on_each_pair's_order": {"agree": 1, "disagree": 0}}, "r²SCAN against r²SCAN+rVV10": {"on_each_member's_sign": {"agree": 2, "disagree": 0}, "on_each_pair's_order": {"agree": 1, "disagree": 0}, "mean_difference": -50.2, "mean_absolute_difference_as_percent_of_the_mean_size": 12.3, "mean_absolute_difference_in_changes_between_members_as_percent_of_their_mean_size": 5.5}, "PBEsol against r²SCAN+rVV10": {"on_each_member's_sign": {"agree": 2, "disagree": 0}, "on_each_pair's_order": {"agree": 1, "disagree": 0}, "mean_difference": -64.9, "mean_absolute_difference_as_percent_of_the_mean_size": 15.8, "mean_absolute_difference_in_changes_between_members_as_percent_of_their_mean_size": 16.6}, "LDA against r²SCAN+rVV10": {"on_each_member's_sign": {"agree": 2, "disagree": 0}, "on_each_pair's_order": {"agree": 1, "disagree": 0}, "mean_difference": -22.0, "mean_absolute_difference_as_percent_of_the_mean_size": 5.4, "mean_absolute_difference_in_changes_between_members_as_percent_of_their_mean_size": 11.3}, "one-shot HSE06 against r²SCAN+rVV10": {"on_each_member's_sign": {"agree": 2, "disagree": 0}, "on_each_pair's_order": {"agree": 1, "disagree": 0}, "mean_difference": -61.4, "mean_absolute_difference_as_percent_of_the_mean_size": 15.0, "mean_absolute_difference_in_changes_between_members_as_percent_of_their_mean_size": 19.4}}}, {"quantity": "the film's gap, in eV", "methods_and_checks": [{"for": ["1 × (F⁻ added on the polarisation's positive face and O replaced by F on its negative one)", "1 × (O²⁻ added on the polarisation's positive face and O²⁻ taken off on its negative one)", "3 × (F⁻ added on the polarisation's positive face and O replaced by F on its negative one)"], "about": "Single points, in VASP unless another code is named, on r²SCAN+rVV10 structures that the learned potential PET-MAD searched, at 0 K with static nuclei. One-shot HSE06 is HSE06's energy and levels on r²SCAN+rVV10's orbitals, without self-consistency. The crystals' ionisation energies in HSE06, one-shot or self-consistent, against 9 from photoemission on oxides and GaN: 7% off on average (our mark is 10%), and 3 are too large in size; the changes between them are 71% off (mark 50%), and 24 of 27 go the right way. This missed our marks. A search with twice the effort, from another seed, found a lower form, by over 0.02 J/m², in 3 of 34 films with an ending or moved ions that keep their phase. The largest gain was 0.09 J/m², or 8% of their mean surface energy. The records give the forms so found, but a film with no such start may have missed as much. One-shot gaps are wider than self-consistent ones by 10% in TiO2, 32% in CeO2, and within 5% of them in our other compounds that had both."}, {"for": ["1 × (OH⁻ added on the polarisation's positive face and H⁺ added on its negative one)", "3 × (OH⁻ added on the polarisation's positive face and H⁺ added on its negative one)"], "about": "Single points, in VASP unless another code is named, on r²SCAN+rVV10 structures that the learned potential PET-MAD searched, at 0 K with static nuclei. One-shot HSE06 is HSE06's energy and levels on r²SCAN+rVV10's orbitals, without self-consistency. The crystals' ionisation energies in HSE06, one-shot or self-consistent, against 9 from photoemission on oxides and GaN: 7% off on average (our mark is 10%), and 3 are too large in size; the changes between them are 71% off (mark 50%), and 24 of 27 go the right way. This missed our marks. A search with twice the effort, from another seed, found a lower form, by over 0.02 J/m², in 3 of 34 films with an ending or moved ions that keep their phase. The largest gain was 0.09 J/m², or 8% of their mean surface energy. The records give the forms so found, but a film with no such start may have missed as much. With hydrogen on the faces, the levels depend on which of several nearly tied arrangements is lowest. In 33 of our first 94 watered films with several forms, those within 0.1 eV of each other differed by over 0.5 eV in the vacuum's step, and by up to 1.9 eV, or 30% of an ionisation energy. One-shot gaps are wider than self-consistent ones by 10% in TiO2, 32% in CeO2, and within 5% of them in our other compounds that had both."}], "members": [{"member": "1 × (F⁻ added on the polarisation's positive face and O replaced by F on its negative one)", "note": "Its faces have over 11 μC/cm² of uncancelled charge. The bare film that its change counts from is only metastable, 0.24 J/m² over one that has left the phase, in r²SCAN+rVV10.", "r²SCAN+rVV10": 3.71, "one-shot HSE06": 4.92}, {"member": "1 × (OH⁻ added on the polarisation's positive face and H⁺ added on its negative one)", "note": "Its faces have over 11 μC/cm² of uncancelled charge. The bare film that its change counts from is only metastable, 0.24 J/m² over one that has left the phase, in r²SCAN+rVV10.", "r²SCAN+rVV10": 3.19, "one-shot HSE06": 4.34}, {"member": "1 × (O²⁻ added on the polarisation's positive face and O²⁻ taken off on its negative one)", "note": "The bare film that its change counts from is only metastable, 0.24 J/m² over one that has left the phase, in r²SCAN+rVV10.", "r²SCAN+rVV10": 3.63, "one-shot HSE06": 4.82}, {"member": "3 × (F⁻ added on the polarisation's positive face and O replaced by F on its negative one)", "note": "Its faces have over 11 μC/cm² of uncancelled charge. The bare film that its change counts from is only metastable, 0.24 J/m² over one that has left the phase, in r²SCAN+rVV10.", "r²SCAN+rVV10": 3.82, "one-shot HSE06": 4.99}, {"member": "3 × (OH⁻ added on the polarisation's positive face and H⁺ added on its negative one)", "note": "Its faces have over 11 μC/cm² of uncancelled charge. The bare film that its change counts from is only metastable, 0.24 J/m² over one that has left the phase, in r²SCAN+rVV10.", "r²SCAN+rVV10": 3.61, "one-shot HSE06": 4.74}], "agreement": {"margin": 0.05, "one-shot HSE06 against r²SCAN+rVV10": {"on_each_member's_sign": {"agree": 5, "disagree": 0}, "on_each_pair's_order": {"agree": 9, "disagree": 0, "too_close_to_tell": 1}, "mean_difference": 1.17, "mean_absolute_difference_as_percent_of_the_mean_size": 32.6, "mean_absolute_difference_in_changes_between_members_as_percent_of_their_mean_size": 14.7}}}, {"quantity": "the energy of the change from the bare film, against free HF and H2O at 0 K, in eV for each pair of charges", "methods_and_checks": ["Single points, in VASP unless another code is named, on r²SCAN+rVV10 structures that the learned potential PET-MAD searched, at 0 K with static nuclei. One-shot HSE06 is HSE06's energy and levels on r²SCAN+rVV10's orbitals, without self-consistency. It hasn't been checked against measurements. A search with twice the effort, from another seed, found a lower form, by over 0.02 J/m², in 3 of 34 films with an ending or moved ions that keep their phase. The largest gain was 0.09 J/m², or 8% of their mean surface energy. The records give the forms so found, but a film with no such start may have missed as much."], "members": [{"member": "1 × (F⁻ added on the polarisation's positive face and O replaced by F on its negative one)", "note": "Its faces have over 11 μC/cm² of uncancelled charge. The bare film that its change counts from is only metastable, 0.24 J/m² over one that has left the phase, in r²SCAN+rVV10.", "r²SCAN+rVV10": -4.918, "r²SCAN": -4.93, "PBEsol": -4.714, "LDA": -5.008, "one-shot HSE06": -4.973}, {"member": "3 × (F⁻ added on the polarisation's positive face and O replaced by F on its negative one)", "note": "Its faces have over 11 μC/cm² of uncancelled charge. The bare film that its change counts from is only metastable, 0.24 J/m² over one that has left the phase, in r²SCAN+rVV10.", "r²SCAN+rVV10": -3.587, "r²SCAN": -3.485, "PBEsol": -3.196, "LDA": -3.398, "one-shot HSE06": -3.229}], "agreement": {"margin": 0.03, "all methods": {"on_each_member's_sign": {"agree": 2, "disagree": 0}, "on_each_pair's_order": {"agree": 1, "disagree": 0}}, "r²SCAN against r²SCAN+rVV10": {"on_each_member's_sign": {"agree": 2, "disagree": 0}, "on_each_pair's_order": {"agree": 1, "disagree": 0}, "mean_difference": 0.045, "mean_absolute_difference_as_percent_of_the_mean_size": 1.3, "mean_absolute_difference_in_changes_between_members_as_percent_of_their_mean_size": 8.6}, "PBEsol against r²SCAN+rVV10": {"on_each_member's_sign": {"agree": 2, "disagree": 0}, "on_each_pair's_order": {"agree": 1, "disagree": 0}, "mean_difference": 0.297, "mean_absolute_difference_as_percent_of_the_mean_size": 7.0, "mean_absolute_difference_in_changes_between_members_as_percent_of_their_mean_size": 14.0}, "LDA against r²SCAN+rVV10": {"on_each_member's_sign": {"agree": 2, "disagree": 0}, "on_each_pair's_order": {"agree": 1, "disagree": 0}, "mean_difference": 0.0495, "mean_absolute_difference_as_percent_of_the_mean_size": 3.3, "mean_absolute_difference_in_changes_between_members_as_percent_of_their_mean_size": 21.0}, "one-shot HSE06 against r²SCAN+rVV10": {"on_each_member's_sign": {"agree": 2, "disagree": 0}, "on_each_pair's_order": {"agree": 1, "disagree": 0}, "mean_difference": 0.152, "mean_absolute_difference_as_percent_of_the_mean_size": 4.9, "mean_absolute_difference_in_changes_between_members_as_percent_of_their_mean_size": 31.0}}}, {"quantity": "the vacuum's level beside the polarisation's negative face, over that beside its positive one, in eV", "methods_and_checks": [{"for": ["1 × (F⁻ added on the polarisation's positive face and O replaced by F on its negative one)", "1 × (O²⁻ added on the polarisation's positive face and O²⁻ taken off on its negative one)", "3 × (F⁻ added on the polarisation's positive face and O replaced by F on its negative one)"], "about": "Single points, in VASP unless another code is named, on r²SCAN+rVV10 structures that the learned potential PET-MAD searched, at 0 K with static nuclei. One-shot HSE06 is HSE06's energy and levels on r²SCAN+rVV10's orbitals, without self-consistency. It hasn't been checked against measurements. A search with twice the effort, from another seed, found a lower form, by over 0.02 J/m², in 3 of 34 films with an ending or moved ions that keep their phase. The largest gain was 0.09 J/m², or 8% of their mean surface energy. The records give the forms so found, but a film with no such start may have missed as much."}, {"for": ["1 × (OH⁻ added on the polarisation's positive face and H⁺ added on its negative one)", "3 × (OH⁻ added on the polarisation's positive face and H⁺ added on its negative one)"], "about": "Single points, in VASP unless another code is named, on r²SCAN+rVV10 structures that the learned potential PET-MAD searched, at 0 K with static nuclei. One-shot HSE06 is HSE06's energy and levels on r²SCAN+rVV10's orbitals, without self-consistency. It hasn't been checked against measurements. A search with twice the effort, from another seed, found a lower form, by over 0.02 J/m², in 3 of 34 films with an ending or moved ions that keep their phase. The largest gain was 0.09 J/m², or 8% of their mean surface energy. The records give the forms so found, but a film with no such start may have missed as much. With hydrogen on the faces, the levels depend on which of several nearly tied arrangements is lowest. In 33 of our first 94 watered films with several forms, those within 0.1 eV of each other differed by over 0.5 eV in the vacuum's step, and by up to 1.9 eV, or 30% of an ionisation energy."}], "members": [{"member": "1 × (F⁻ added on the polarisation's positive face and O replaced by F on its negative one)", "note": "Its faces have over 11 μC/cm² of uncancelled charge. The bare film that its change counts from is only metastable, 0.24 J/m² over one that has left the phase, in r²SCAN+rVV10.", "r²SCAN+rVV10": 0.12, "r²SCAN": 0.12, "PBEsol": 0.12, "LDA": 0.12}, {"member": "1 × (OH⁻ added on the polarisation's positive face and H⁺ added on its negative one)", "note": "Its faces have over 11 μC/cm² of uncancelled charge. The bare film that its change counts from is only metastable, 0.24 J/m² over one that has left the phase, in r²SCAN+rVV10.", "r²SCAN+rVV10": 0.83, "r²SCAN": 0.84, "PBEsol": 0.77, "LDA": 0.79}, {"member": "1 × (O²⁻ added on the polarisation's positive face and O²⁻ taken off on its negative one)", "note": "The bare film that its change counts from is only metastable, 0.24 J/m² over one that has left the phase, in r²SCAN+rVV10.", "r²SCAN+rVV10": -0.23, "r²SCAN": -0.23, "PBEsol": -0.2, "LDA": -0.19}, {"member": "3 × (F⁻ added on the polarisation's positive face and O replaced by F on its negative one)", "note": "Its faces have over 11 μC/cm² of uncancelled charge. The bare film that its change counts from is only metastable, 0.24 J/m² over one that has left the phase, in r²SCAN+rVV10.", "r²SCAN+rVV10": -0.14, "r²SCAN": -0.15, "PBEsol": -0.12, "LDA": -0.11}, {"member": "3 × (OH⁻ added on the polarisation's positive face and H⁺ added on its negative one)", "note": "Its faces have over 11 μC/cm² of uncancelled charge. The bare film that its change counts from is only metastable, 0.24 J/m² over one that has left the phase, in r²SCAN+rVV10.", "r²SCAN+rVV10": -0.9, "r²SCAN": -0.9, "PBEsol": -0.83, "LDA": -0.82}], "agreement": {"margin": 0.05, "all methods": {"on_each_member's_sign": {"agree": 5, "disagree": 0}, "on_each_pair's_order": {"agree": 10, "disagree": 0}}, "r²SCAN against r²SCAN+rVV10": {"on_each_member's_sign": {"agree": 5, "disagree": 0}, "on_each_pair's_order": {"agree": 10, "disagree": 0}, "mean_difference": 0.0, "mean_absolute_difference_as_percent_of_the_mean_size": 0.9, "mean_absolute_difference_in_changes_between_members_as_percent_of_their_mean_size": 1.0}, "PBEsol against r²SCAN+rVV10": {"on_each_member's_sign": {"agree": 5, "disagree": 0}, "on_each_pair's_order": {"agree": 10, "disagree": 0}, "mean_difference": 0.012, "mean_absolute_difference_as_percent_of_the_mean_size": 8.1, "mean_absolute_difference_in_changes_between_members_as_percent_of_their_mean_size": 7.6}, "LDA against r²SCAN+rVV10": {"on_each_member's_sign": {"agree": 5, "disagree": 0}, "on_each_pair's_order": {"agree": 10, "disagree": 0}, "mean_difference": 0.022, "mean_absolute_difference_as_percent_of_the_mean_size": 8.6, "mean_absolute_difference_in_changes_between_members_as_percent_of_their_mean_size": 7.3}}}, {"quantity": "the polar shift in the film's middle, as a percentage of the crystal's", "methods_and_checks": [{"for": ["1 × (F⁻ added on the polarisation's positive face and O replaced by F on its negative one)", "1 × (O²⁻ added on the polarisation's positive face and O²⁻ taken off on its negative one)", "3 × (F⁻ added on the polarisation's positive face and O replaced by F on its negative one)"], "about": "Single points, in VASP unless another code is named, on r²SCAN+rVV10 structures that the learned potential PET-MAD searched, at 0 K with static nuclei. One-shot HSE06 is HSE06's energy and levels on r²SCAN+rVV10's orbitals, without self-consistency. It hasn't been checked against measurements. A search with twice the effort, from another seed, found a lower form, by over 0.02 J/m², in 3 of 34 films with an ending or moved ions that keep their phase. The largest gain was 0.09 J/m², or 8% of their mean surface energy. The records give the forms so found, but a film with no such start may have missed as much."}, {"for": ["1 × (OH⁻ added on the polarisation's positive face and H⁺ added on its negative one)", "3 × (OH⁻ added on the polarisation's positive face and H⁺ added on its negative one)"], "about": "Single points, in VASP unless another code is named, on r²SCAN+rVV10 structures that the learned potential PET-MAD searched, at 0 K with static nuclei. One-shot HSE06 is HSE06's energy and levels on r²SCAN+rVV10's orbitals, without self-consistency. It hasn't been checked against measurements. A search with twice the effort, from another seed, found a lower form, by over 0.02 J/m², in 3 of 34 films with an ending or moved ions that keep their phase. The largest gain was 0.09 J/m², or 8% of their mean surface energy. The records give the forms so found, but a film with no such start may have missed as much. With hydrogen on the faces, the levels depend on which of several nearly tied arrangements is lowest. In 33 of our first 94 watered films with several forms, those within 0.1 eV of each other differed by over 0.5 eV in the vacuum's step, and by up to 1.9 eV, or 30% of an ionisation energy."}], "members": [{"member": "1 × (F⁻ added on the polarisation's positive face and O replaced by F on its negative one)", "note": "Its faces have over 11 μC/cm² of uncancelled charge. The bare film that its change counts from is only metastable, 0.24 J/m² over one that has left the phase, in r²SCAN+rVV10.", "r²SCAN+rVV10": 69.0}, {"member": "1 × (OH⁻ added on the polarisation's positive face and H⁺ added on its negative one)", "note": "Its faces have over 11 μC/cm² of uncancelled charge. The bare film that its change counts from is only metastable, 0.24 J/m² over one that has left the phase, in r²SCAN+rVV10.", "r²SCAN+rVV10": 82.0}, {"member": "1 × (O²⁻ added on the polarisation's positive face and O²⁻ taken off on its negative one)", "note": "The bare film that its change counts from is only metastable, 0.24 J/m² over one that has left the phase, in r²SCAN+rVV10.", "r²SCAN+rVV10": 111.0}, {"member": "3 × (F⁻ added on the polarisation's positive face and O replaced by F on its negative one)", "note": "Its faces have over 11 μC/cm² of uncancelled charge. The bare film that its change counts from is only metastable, 0.24 J/m² over one that has left the phase, in r²SCAN+rVV10.", "r²SCAN+rVV10": 145.0}, {"member": "3 × (OH⁻ added on the polarisation's positive face and H⁺ added on its negative one)", "note": "Its faces have over 11 μC/cm² of uncancelled charge. The bare film that its change counts from is only metastable, 0.24 J/m² over one that has left the phase, in r²SCAN+rVV10.", "r²SCAN+rVV10": 141.0}]}, {"quantity": "the film's energy over the compound's usual crystal, against free H2O at 0 K, in meV per cation", "methods_and_checks": ["Single points, in VASP unless another code is named, on r²SCAN+rVV10 structures that the learned potential PET-MAD searched, at 0 K with static nuclei. One-shot HSE06 is HSE06's energy and levels on r²SCAN+rVV10's orbitals, without self-consistency. It hasn't been checked against measurements. A search with twice the effort, from another seed, found a lower form, by over 0.02 J/m², in 3 of 34 films with an ending or moved ions that keep their phase. The largest gain was 0.09 J/m², or 8% of their mean surface energy. The records give the forms so found, but a film with no such start may have missed as much."], "members": [{"member": "1 × (OH⁻ added on the polarisation's positive face and H⁺ added on its negative one)", "note": "Its faces have over 11 μC/cm² of uncancelled charge. The bare film that its change counts from is only metastable, 0.24 J/m² over one that has left the phase, in r²SCAN+rVV10.", "r²SCAN+rVV10": 535.7, "r²SCAN": 485.1, "PBEsol": 464.0, "LDA": 509.9, "one-shot HSE06": 469.3}, {"member": "3 × (OH⁻ added on the polarisation's positive face and H⁺ added on its negative one)", "note": "Its faces have over 11 μC/cm² of uncancelled charge. The bare film that its change counts from is only metastable, 0.24 J/m² over one that has left the phase, in r²SCAN+rVV10.", "r²SCAN+rVV10": 392.9, "r²SCAN": 359.5, "PBEsol": 345.4, "LDA": 365.5, "one-shot HSE06": 372.0}], "agreement": {"margin": 3.0, "all methods": {"on_each_member's_sign": {"agree": 2, "disagree": 0}, "on_each_pair's_order": {"agree": 1, "disagree": 0}}, "r²SCAN against r²SCAN+rVV10": {"on_each_member's_sign": {"agree": 2, "disagree": 0}, "on_each_pair's_order": {"agree": 1, "disagree": 0}, "mean_difference": -42.0, "mean_absolute_difference_as_percent_of_the_mean_size": 9.0, "mean_absolute_difference_in_changes_between_members_as_percent_of_their_mean_size": 12.0}, "PBEsol against r²SCAN+rVV10": {"on_each_member's_sign": {"agree": 2, "disagree": 0}, "on_each_pair's_order": {"agree": 1, "disagree": 0}, "mean_difference": -59.6, "mean_absolute_difference_as_percent_of_the_mean_size": 12.8, "mean_absolute_difference_in_changes_between_members_as_percent_of_their_mean_size": 16.9}, "LDA against r²SCAN+rVV10": {"on_each_member's_sign": {"agree": 2, "disagree": 0}, "on_each_pair's_order": {"agree": 1, "disagree": 0}, "mean_difference": -26.6, "mean_absolute_difference_as_percent_of_the_mean_size": 5.7, "mean_absolute_difference_in_changes_between_members_as_percent_of_their_mean_size": 1.1}, "one-shot HSE06 against r²SCAN+rVV10": {"on_each_member's_sign": {"agree": 2, "disagree": 0}, "on_each_pair's_order": {"agree": 1, "disagree": 0}, "mean_difference": -43.7, "mean_absolute_difference_as_percent_of_the_mean_size": 9.4, "mean_absolute_difference_in_changes_between_members_as_percent_of_their_mean_size": 31.9}}}, {"quantity": "the energy of the change from the bare film, against free H2O at 0 K, in eV for each pair of charges", "methods_and_checks": ["Single points, in VASP unless another code is named, on r²SCAN+rVV10 structures that the learned potential PET-MAD searched, at 0 K with static nuclei. One-shot HSE06 is HSE06's energy and levels on r²SCAN+rVV10's orbitals, without self-consistency. It hasn't been checked against measurements. A search with twice the effort, from another seed, found a lower form, by over 0.02 J/m², in 3 of 34 films with an ending or moved ions that keep their phase. The largest gain was 0.09 J/m², or 8% of their mean surface energy. The records give the forms so found, but a film with no such start may have missed as much."], "members": [{"member": "1 × (OH⁻ added on the polarisation's positive face and H⁺ added on its negative one)", "note": "Its faces have over 11 μC/cm² of uncancelled charge. The bare film that its change counts from is only metastable, 0.24 J/m² over one that has left the phase, in r²SCAN+rVV10.", "r²SCAN+rVV10": -3.809, "r²SCAN": -3.674, "PBEsol": -3.34, "LDA": -3.692, "one-shot HSE06": -3.46}, {"member": "3 × (OH⁻ added on the polarisation's positive face and H⁺ added on its negative one)", "note": "Its faces have over 11 μC/cm² of uncancelled charge. The bare film that its change counts from is only metastable, 0.24 J/m² over one that has left the phase, in r²SCAN+rVV10.", "r²SCAN+rVV10": -2.793, "r²SCAN": -2.565, "PBEsol": -2.378, "LDA": -2.771, "one-shot HSE06": -2.19}], "agreement": {"margin": 0.03, "all methods": {"on_each_member's_sign": {"agree": 2, "disagree": 0}, "on_each_pair's_order": {"agree": 1, "disagree": 0}}, "r²SCAN against r²SCAN+rVV10": {"on_each_member's_sign": {"agree": 2, "disagree": 0}, "on_each_pair's_order": {"agree": 1, "disagree": 0}, "mean_difference": 0.182, "mean_absolute_difference_as_percent_of_the_mean_size": 5.5, "mean_absolute_difference_in_changes_between_members_as_percent_of_their_mean_size": 9.2}, "PBEsol against r²SCAN+rVV10": {"on_each_member's_sign": {"agree": 2, "disagree": 0}, "on_each_pair's_order": {"agree": 1, "disagree": 0}, "mean_difference": 0.442, "mean_absolute_difference_as_percent_of_the_mean_size": 13.4, "mean_absolute_difference_in_changes_between_members_as_percent_of_their_mean_size": 5.3}, "LDA against r²SCAN+rVV10": {"on_each_member's_sign": {"agree": 2, "disagree": 0}, "on_each_pair's_order": {"agree": 1, "disagree": 0}, "mean_difference": 0.0695, "mean_absolute_difference_as_percent_of_the_mean_size": 2.1, "mean_absolute_difference_in_changes_between_members_as_percent_of_their_mean_size": 9.4}, "one-shot HSE06 against r²SCAN+rVV10": {"on_each_member's_sign": {"agree": 2, "disagree": 0}, "on_each_pair's_order": {"agree": 1, "disagree": 0}, "mean_difference": 0.476, "mean_absolute_difference_as_percent_of_the_mean_size": 14.4, "mean_absolute_difference_in_changes_between_members_as_percent_of_their_mean_size": 25.0}}}]}